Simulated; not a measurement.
{"formula": "NiPdI4", "space_group": "C2/m", "property": "effective masses", "method": {"name": "r²SCAN+U+rVV10 without spin–orbit coupling or phonons, as the bare bands' conductivity masses, averaged over each edge's carriers at 300 K", "program": "The DFT code and BoltzTraP2 26.3.1", "known_error": "We have no test on magnets, whose masses depend strongly on the functional and the U."}, "notes": ["The layers lie in the bc plane.", "A carrier's mass is the harmonic mean over directions.", "The distance to the next band is the least at one k-point, among the states within 0.1 eV of the edge.", "The moments are held in their order, which a real crystal may have lost at 300 K. Another order, even of nearly the same energy, can halve or double a heavy mass.", "These masses can depend strongly on the U, and with the same U two codes differed by a quarter in one of our tests. Real carriers in such a crystal may hop as small polarons, which are left out.", "The remaining notes are on the crystal's structure and ground state.", "The ground state's two gaps alone don't show whether spin–orbit coupling has inverted the bands.", "In our tests on five chlorides and bromides, the gap in r²SCAN with a U was up to 1.5 eV too narrow.", "r²SCAN+U+rVV10 can choose the wrong magnetic order, or give one to a crystal that really has none."], "caution": "Some of these results are doubtful; see the notes after them.", "structure": {"cell": {"a": 14.627, "b": 3.876, "c": 7.442, "beta": 115.93}, "sites": [["Ni", "2a", 0, 0, 0], ["Pd", "2d", 0, 0.5, 0.5], ["I", "4i", 0.1021, 0, 0.4284], ["I", "4i", 0.3681, 0, 0.9882]], "relaxed_in": "r²SCAN+U+rVV10 (U = 2.4 eV on Ni)", "starting_structure": "a calculated one from the Alexandria database"}, "values": {"electron_mass_mₑ": 0.5, "electron_masses_by_direction_mₑ": {"at 11° from c": 0.38, "along b": 0.42, "at 11° from the normal to the bc plane": 0.99}, "electron_mass_within_layers_mₑ": 0.41, "electron_density_of_states_mass_mₑ": 0.78, "effective_density_of_conduction_states_at_300_K_per_cm3": 1.7e+19, "distance_to_the_next_conduction_band_of_its_spin_eV": 0.27, "hole_mass_mₑ": 0.89, "hole_masses_by_direction_mₑ": {"along b": 0.31, "along c": 9.5, "normal to the bc plane": 26}, "hole_mass_within_layers_mₑ": 0.6, "hole_density_of_states_mass_mₑ": 2.9, "effective_density_of_valence_states_at_300_K_per_cm3": 1.3e+20, "distance_to_the_next_valence_band_of_its_spin_eV": 0.02}, "ground_state": {"method": "r²SCAN+U+rVV10", "program": "dft", "energy_above_hull_meV_per_atom": 67, "magnetic_order": "antiferromagnetic"}, "notes_on_the_results": {"notes": ["Spin–orbit coupling, which is left out, takes much of r²SCAN+U+rVV10's gap, so the real masses may be far from these, and even several times lighter.", "The gap of these bands, 0.16 eV, is well under HSE06's, 0.66, but HSE06 can overstate the gaps of such compounds, so either may be the nearer.", "The real crystal may be a metal, without these band edges.", "The magnetic cell is twice as large as the crystal's primitive cell. That folds the bands, so the next band can be the same one, brought from another wavevector.", "The remaining notes are on the crystal's structure and ground state.", "The crystal's relaxation moved far from the starting structure."]}, "run_times": {"this_property": ["r²SCAN+U+rVV10 single point with band energies, 6 runs (12 atoms, 120 k-points, spin-polarised): from 25 s (bands at 56 k-points) to 3.1 min (bands at 65 k-points) on 16 vCPUs (Intel Xeon), summing to 10 min.", "BoltzTraP2, band interpolation and Boltzmann transport (12 atoms, 10 bands, 625 irreducible k-points): 43 s on 4 vCPUs (AMD EPYC).", "Together these used 2.8 vCPU-hours."]}}